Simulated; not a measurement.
{"formula": "Ni2PdPt2", "space_group": "C2/m", "property": "Bader charges", "method": {"name": "r²SCAN, with Bader's analysis of the density", "program": "our DFT code", "known_error": "In our tests on over 100 crystals, our DFT code's and VASP's mean charges of an element differed by 0.01 e in the median, and by about 0.3 e at most, in perchlorates, where our DFT code's match a calculation with all the electrons."}, "notes": ["A Bader charge is not an oxidation state: in a salt it's usually smaller, and in an alloy it also counts how the atoms share the space.", "Our own script averages the atoms' charges, and gives any maximum of the density on a bond between two like atoms of a non-metal or metalloid to those atoms.", "Electrons between the atoms, as in an electride, count as an atom's unless the density has a maximum there.", "The values leave out spin–orbit coupling.", "The remaining notes are on the crystal's structure and ground state.", "r²SCAN can give a metal moments that are too large, or that the real one lacks, and can choose the wrong order."], "values": {"mean_charges_e": {"Ni": 0.4, "Pd": -0.04, "Pt": -0.38}, "mean_basin_volumes_Å3": {"Ni": 10.3, "Pd": 14.2, "Pt": 16.5}}, "structure": {"cell": {"a": 8.413, "b": 3.803, "c": 5.856, "beta": 133.52}, "sites": [["Ni", "4i", 0.4069, 0, 0.2117], ["Pd", "2a", 0, 0, 0], ["Pt", "4i", 0.2004, 0, 0.6156]], "relaxed_in": "r²SCAN", "starting_structure": "a calculated one from the Alexandria database"}, "ground_state": {"method": "r²SCAN", "program": "our DFT code", "energy_above_hull_meV_per_atom": 49, "magnetic_order": "ferromagnetic"}, "run_times": {"this_property": ["Our DFT code, r²SCAN single point with Bader charges (5 atoms, 1,296 k-points, spin-polarised): 44 s on 16 vCPUs (AMD EPYC)."]}}